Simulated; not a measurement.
{"formula": "Ag2GeF6", "space_group": "P2_1/c", "property": "Bader charges", "method": {"name": "r²SCAN, with Bader's analysis of the density", "program": "our DFT code", "known_error": "In our tests on over 100 crystals, our DFT code's and VASP's mean charges of an element differed by 0.01 e in the median, and by about 0.3 e at most, in perchlorates, where our DFT code's match a calculation with all the electrons."}, "notes": ["A Bader charge is not an oxidation state: in a salt it's usually smaller, and in an alloy it also counts how the atoms share the space.", "Our own script averages the atoms' charges, and gives any maximum of the density on a bond between two like atoms of a non-metal or metalloid to those atoms.", "The remaining notes are on the crystal's structure and ground state.", "r²SCAN puts Cu's and Ag's filled d levels too high, so such a compound's gap is typically 1 to 2 eV too narrow, and can close."], "caution": "The crystal's structure or ground state is in some doubt; see the notes after the results.", "values": {"mean_charges_e": {"Ag": 0.84, "Ge": 2.78, "F": -0.74}, "mean_basin_volumes_Å3": {"Ag": 18.2, "Ge": 5.4, "F": 13.0}}, "structure": {"cell": {"a": 5.421, "b": 7.122, "c": 7.275, "beta": 121.33}, "sites": [["Ag", "4e", 0.2906, 0.061, 0.6703], ["Ge", "2a", 0, 0, 0], ["F", "4e", 0.2015, 0.716, 0.5627], ["F", "4e", 0.1409, 0.0374, 0.2821], ["F", "4e", 0.308, 0.1254, 1.0257]], "relaxed_in": "r²SCAN", "starting_structure": "a calculated one from the Alexandria database"}, "ground_state": {"method": "r²SCAN", "program": "our DFT code", "energy_above_hull_meV_per_atom": 0, "magnetic_order": "none"}, "notes_on_the_results": {"notes": ["The remaining notes are on the crystal's structure and ground state.", "The crystal's relaxation moved far from the starting structure."]}, "run_times": {"this_property": ["Our DFT code, r²SCAN single point with Bader charges (18 atoms, 160 k-points): 11 s on 16 vCPUs (AMD EPYC)."]}}